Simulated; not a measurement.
{"formula": "Cd3In2Se3S3", "space_group": "R3", "property": "Bader charges", "method": {"name": "r²SCAN+rVV10, with Bader's analysis of the density", "program": "our DFT code", "known_error": "In our tests on over 100 crystals, our DFT code's and VASP's mean charges of an element differed by 0.01 e in the median, and by about 0.3 e at most, in perchlorates, where our DFT code's match a calculation with all the electrons."}, "notes": ["Sites are numbered by element in the order of the structure's list, and are given only where an element's atoms differ by 0.05 e or more.", "A Bader charge is not an oxidation state: in a salt it's usually smaller, and in an alloy it also counts how the atoms share the space.", "Our own script averages the atoms' charges, and gives any maximum of the density on a bond between two like atoms of a non-metal or metalloid to those atoms.", "The remaining notes are on the crystal's structure and ground state.", "The gap in r²SCAN+rVV10 is typically 20 to 30% too narrow, by our tests."], "values": {"mean_charges_e": {"Cd": 0.81, "In": 1.31, "Se": -0.78, "S": -0.91}, "charges_of_unlike_sites_e": {"Se1": -0.83, "Se2": -0.82, "Se3": -0.7}, "mean_basin_volumes_Å3": {"Cd": 21.2, "In": 19.8, "Se": 33.8, "S": 33.5}}, "structure": {"cell": {"a": 7.259, "c": 20.06}, "sites": [["Cd", "9b", 0.002, 0.3016, 0], ["In", "3a", 0, 0, 0.1652], ["In", "3a", 0, 0, 0.4975], ["Se", "3a", 0, 0, 0.2938], ["Se", "3a", 0, 0, 0.6274], ["Se", "3a", 0, 0, 0.9331], ["S", "9b", 0.0015, 0.3486, 0.7929]], "relaxed_in": "r²SCAN+rVV10", "starting_structure": "a calculated one, made by putting other elements into a structure from the Materials Project or the Crystallography Open Database and relaxing it with the learned potential PET-OMat"}, "ground_state": {"method": "r²SCAN+rVV10", "program": "our DFT code", "energy_above_hull_meV_per_atom": 62, "magnetic_order": "none"}, "run_times": {"this_property": ["Our DFT code, r²SCAN+rVV10 single point with Bader charges (11 atoms, 5×5×5 k-mesh): 64 s on 4 vCPUs (Intel Xeon)."]}}